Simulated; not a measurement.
{"formula": "Na4Cu(P3O9)2·4H2O", "space_group": "P-1", "property": "effective masses", "method": {"name": "r²SCAN without spin–orbit coupling or phonons, as the bare bands' conductivity masses, averaged over each edge's carriers at 300 K", "program": "The DFT code and BoltzTraP2 26.3.1", "known_error": "We have no test on magnets or on bands as narrow as its electrons' and holes', whose masses depend strongly on the functional, and whose real carriers often hop as small polarons."}, "notes": ["A carrier's mass is the harmonic mean over directions.", "The distance to the next band is the least at one k-point, among the states within 0.1 eV of the edge.", "A density-of-states mass is that of one band with both spins which would hold as many carriers.", "The moments are held in their order, which a real crystal may have lost at 300 K. Another order, even of nearly the same energy, can halve or double a heavy mass.", "Values are capped at 50 mₑ. A heavier mass is only rough, and the interpolation's noise can make it far too light.", "Coordinates of k are in the reciprocal axes of the conventional cell.", "The remaining notes are on the crystal's structure and ground state.", "r²SCAN can choose the wrong magnetic order, or give one to a crystal that really has none."], "caution": "Some of these results are doubtful; see the notes after them.", "values": {"electron_mass_mₑ": "over 50", "electron_masses_by_direction_mₑ": {"at 6° from the normal to the bc plane": "over 50", "at 2° from c": "over 50", "normal to the ac plane": "over 50"}, "electron_density_of_states_mass_mₑ": 18, "effective_density_of_conduction_states_at_300_K_per_cm3": 1.9e+21, "conduction_bottom_at": "zone-boundary point k = (0.5, 0, 0)", "distance_to_the_next_conduction_band_of_its_spin_eV": 3.02, "distance_to_the_conduction_bottom_of_the_other_spin_eV": 3.01, "hole_mass_mₑ": "over 50", "hole_masses_by_direction_mₑ": {"at 8° from the normal to the bc plane": 45, "along c": "over 50", "normal to the ac plane": "over 50"}, "hole_density_of_states_mass_mₑ": 13, "effective_density_of_valence_states_at_300_K_per_cm3": 1.2e+21, "valence_top_at": "Γ", "distance_to_the_next_valence_band_of_its_spin_eV": 0.92, "distance_to_the_valence_top_of_the_other_spin_eV": 0.69}, "structure": {"cell": {"a": 7.048, "b": 7.827, "c": 8.332, "alpha": 85.3, "beta": 78.18, "gamma": 82.15}, "sites": [["Na", "2i", 0.1027, 0.321, 0.589], ["Na", "2i", 0.347, 0.4214, 0.2018], ["Cu", "1a", 0, 0, 0], ["H", "2i", 0.0406, 0.5879, 0.8351], ["H", "2i", 0.0533, 0.3944, 0.8913], ["H", "2i", 0.2445, 0.7882, 0.8086], ["H", "2i", 0.2607, 0.752, 0.9921], ["P", "2i", 0.2118, 0.0155, 0.2943], ["P", "2i", 0.3429, 0.7123, 0.4883], ["P", "2i", 0.4433, 0.2096, 0.8396], ["O", "2i", 0.0127, 0.5176, 0.1743], ["O", "2i", 0.0705, 0.935, 0.2197], ["O", "2i", 0.1646, 0.7912, 0.9213], ["O", "2i", 0.1743, 0.2001, 0.3294], ["O", "2i", 0.2255, 0.5848, 0.4453], ["O", "2i", 0.2348, 0.9059, 0.4623], ["O", "2i", 0.2365, 0.1865, 0.9052], ["O", "2i", 0.3992, 0.7002, 0.651], ["O", "2i", 0.4286, 0.977, 0.184], ["O", "2i", 0.4575, 0.2807, 0.6493], ["O", "2i", 0.4599, 0.6779, 0.0736]], "relaxed_in": "r²SCAN", "starting_structure": "a measured one from the Crystallography Open Database"}, "ground_state": {"method": "r²SCAN", "program": "dft", "energy_above_hull_meV_per_atom": 25, "magnetic_order": "ferromagnetic", "kind_of_order_is_decided_in_this_method": false}, "notes_on_the_results": {"notes": ["The conduction band comes within 0.02 eV of its bottom at Γ too.", "Electrons, whose edge lies at the zone-boundary point k = (0.5, 0, 0): 630 mₑ at 6° from the normal to the bc plane, 2200 at 2° from c and 10000 normal to the ac plane, with a harmonic mean of 1400. Their band comes within 0.02 eV of that edge at Γ, where the gap counts as direct. Their density-of-states mass, that of one band with both spins which would hold as many carriers as all their valleys do, is 17.8 mₑ. At the edge's own wavevector, the next band of its spin lies 4.19 eV higher. Among the states within 0.1 eV of the edge, that vertical distance falls to about 3.02 eV. The other spin's edge lies about 3.01 eV higher.", "Holes, whose edge lies at Γ: 45.0 mₑ at 8° from the normal to the bc plane, 220 along c and 4500 normal to the ac plane, with a harmonic mean of 110. Their density-of-states mass, that of one band with both spins which would hold as many carriers as all their valleys do, is 13.4 mₑ. At the edge's own wavevector, the next band of its spin lies 0.94 eV lower. Among the states within 0.1 eV of the edge, that vertical distance falls to about 0.92 eV. The other spin's edge lies about 0.69 eV lower.", "HSE06 puts the conduction bottom at zone-boundary point k = (0, 0.5, 0.5), so the electrons' masses may differ from these.", "HSE06 puts the valence top at zone-boundary point k = (0, 0.5, 0.5), so the holes' masses may differ from these.", "The gap of these bands, 1.67 eV, is well under HSE06's, 4.80, but HSE06 can overstate the gaps of such compounds, so either may be the nearer.", "The remaining notes are on the crystal's structure and ground state.", "The magnetic order is undecided, since the lowest states are too close to rank with confidence. The spins lie 7.0 Å or more apart and hardly couple, so they would be paramagnetic at all but the lowest temperatures.", "Without a U, the gap in r²SCAN of a compound with moments on an open d shell can be several times too narrow."]}, "run_times": {"this_property": ["r²SCAN single point with band energies, 5 runs (41 atoms, 96 k-points, spin-polarised): from 44 s (bands at 1 k-point) to 2.8 min (bands at 320 k-points) on 16 vCPUs (AMD EPYC), summing to 7.6 min.", "BoltzTraP2, band interpolation and Boltzmann transport (41 atoms, 2 bands, 71 irreducible k-points): 2 s on 4 vCPUs (Intel Xeon).", "Together these used 2.0 vCPU-hours."]}}